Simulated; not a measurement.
{"formula": "ZrO2", "space_group": "P2_1/c", "property": "band gap", "method": {"name": "HSE06, without phonons or spin–orbit coupling, but for the values that name the coupling", "program": "dft"}, "notes": ["HSE06's band edges were sought on its k-mesh, at points where the ground state's bands lie at or near their edges, and where its own levels pointed to a narrower gap. So a place that symmetry doesn't fix is usually taken from those bands, and is only rough.", "Coordinates of k are in the reciprocal axes of the conventional cell."], "structure": {"cell": {"a": 5.154, "b": 5.226, "c": 5.332, "beta": 99.41}, "sites": [["Zr", "4e", 0.2239, 0.0422, 0.2903], ["O", "4e", 0.0503, 0.7428, 0.5224], ["O", "4e", 0.4313, 0.1673, 0.6551]], "relaxed_in": "r²SCAN", "starting_structure": "a measured one from the Crystallography Open Database"}, "values": {"band_gap_eV": 5.21, "gap_type": "indirect", "valence_top_at": "Γ", "conduction_bottom_at": "zone-boundary point k = (0.5, 0, 0)", "least_direct_gap_eV": 5.26, "least_direct_gap_at": "near k = (0.45, 0, 0.14)", "band_gap_with_spin_orbit_eV": 5.21}, "measured": ["Another published value of the band gap is 5.5 eV, at an unstated temperature, taken here to be of the form with space group P2_1/c (quoted by Choudhary et al., arXiv:1804.01032, 2018).", "A measured gap includes the effects of vibrations and of spin–orbit coupling, which usually narrow it, and an optical one is lower again by the exciton's binding. Where the gap is indirect, a value that isn't said to be direct or indirect may be the lowest direct gap.", "Measured: band gap 5.5 eV.", "Measured: smallest direct gap 5.3 eV (monoclinic, electron energy loss spectroscopy)."], "ground_state": {"method": "r²SCAN", "program": "dft", "energy_above_hull_meV_per_atom": 0, "band_gap_eV": 4.16, "magnetic_order": "none"}, "notes_on_the_results": {"notes": ["Spin–orbit coupling doesn't change the gap in r²SCAN on this structure, and so is taken not to change HSE06's."], "on_the_method": {"known_error": "In our tests on crystals other than halides to which it gave 4 to 6 eV, HSE06 missed 14 measured band gaps by 0.4 eV on average, nearly always too narrow, and 28 edges of absorption by as much, either way."}}, "run_times": {"this_property": ["HSE06 single point with band energies (12 atoms, 40 k-points, bands at 3 k-points): 41 s on 16 vCPUs (AMD EPYC).", "r²SCAN+SOC single point with band energies (12 atoms, 72 k-points, with a search for the band edges): 2.0 min on 16 vCPUs (AMD EPYC).", "Together these used 43 vCPU-minutes.", "Of these, the runs added for a study of the band edges with spin–orbit coupling used 32 vCPU-minutes."]}}